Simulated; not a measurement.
{"material": "amorphous SiO₂/largely crystalline HfO₂ with an oxide layer of 75% Ti and 25% Sn", "family": "dipole layers between amorphous silica and largely crystalline hafnia", "design": {"dopant": "Sn", "codopant": "Ti", "share": 75}, "added_cations_1e14_per_cm2": {"Sn": 1.81, "Ti": 5.44}, "method": "Learned potentials made this structure. NEP89 quenched the two films, and PET-MAD relaxed them, and then, with every mass set to 25 u, melted the middle of the stack at 5000 K, held it at 3200 K for 4.5 ps, cooled it to 1400 K in 9 ps and then to 100 K, and relaxed it. r²SCAN at 500 eV (PAW, Γ point, dipole correction) then relaxed it for up to 12 steps, towards 0.12 eV/Å. Atoms tagged 0 stayed where the potentials put them, and those tagged 2 moved as one body. The undoped stacks' and crystalline oxides' values were calculated beforehand in the DFT code, with the same PAW files. A threshold shift is the vacuum step of a blank, which is the same stack with a layer of HfO₂, less this stack's.", "check_against_measurements": "This method missed its check: for six elements, differences between mean shifts were 0.32 V off, where 0.25 was allowed and predicting no change gives 0.44. That supports a large change's direction, and not its size. The other quantities are unchecked. No measured shift was compared for Sn. Measured with Ti alone, in other stacks: about +0.25 V for 1 nm of its oxide (Maeng et al., Applied Physics Letters 96, 082905, 2010).", "limits": "There is no silicon channel, gate metal or fixed charge, and the layer was put at the interface by hand. The potentials have no explicit long-range electrostatics. PET-MAD's energies favour large dipoles more than r²SCAN's do, so it probably exaggerates differences between layers. The slab's free faces can set its gap. The melt's height is fixed by an assumed volume for each oxide, which the added thickness mostly repeats.", "note": "This is one small glass. Its step scatters from glass to glass by 0.6 to 1.2 V, depending on the layer, so only the mean of many is a prediction. A state's shares are as the DFT code divides it among the atoms, and another division would give other shares.", "zero_of_the_shifts": "The blank only adds HfO₂ to HfO₂, which should shift nothing, yet its vacuum step lies 0.26 ± 0.05 V from that of the stack with no layer, for an unknown cause. So the zero of these shifts is unsure by about that much, and those from the blank were mostly more negative than the measured ones. This layer's mean shift is negative from the blank and positive from the stack with no layer, so the calculation doesn't show which way it moves a threshold.", "threshold_shift_of_all_cells_V": {"mean": -0.15, "standard_error": 0.065, "cells": 123, "mean_from_the_stack_with_no_layer": 0.126}, "r2SCAN": {"vacuum_step_hafnia_less_silica_eV": -1.734, "slab_gap_eV": 3.102, "highest_filled_state_shares": {"O": 0.96, "Si": 0.01, "Hf": 0.03, "Ti": 0.0, "Sn": 0.0}, "lowest_empty_state_shares": {"O": 0.26, "Si": 0.0, "Hf": 0.04, "Ti": 0.67, "Sn": 0.04}, "threshold_shift_V": 0.185, "largest_force_left_eV_per_angstrom": 0.06, "dopants": {"Sn": {"effective_coordination_number": 5.85, "oxygen_bond_angstrom": 2.083, "share_of_its_oxygens_on_Si": 0.17, "share_of_its_oxygens_on_Hf": 0.83}, "Ti": {"effective_coordination_number": 4.47, "oxygen_bond_angstrom": 1.882, "share_of_its_oxygens_on_Si": 0.26, "share_of_its_oxygens_on_Hf": 0.61}}, "Si_O_Si_bridges": 42, "oxygens_on_one_Si": 12, "O_O_bonds": 0}, "structure_from_the_learned_potentials": {"cell_angstrom": [10.5, 10.5, 29.0], "elements": "O O Si O O O O O O O Si O O O Si Si O O Si Si O O Si Si O O Si O Si Si O Si Si Si Si Si O Si Si O Si O Si O O O O O Si O O O O O O Si O O O O O O O Si O O Si O O O O O Hf O O Hf O O O O O Hf Hf Hf O Hf O O O O Hf O O O Hf O O Hf Hf O O O O O O O Hf O O O Hf Hf Hf O O O O O O O O Hf O O O Hf Hf Hf O Hf O Hf O O Hf O O O O Hf Hf Hf O O Ti O O Ti O Sn O O O Ti O O O Ti O O O O O O Sn Ti O Ti", "tags": "010111010010110100001001011111000111000000000101000011110111110111111000211212212211112222212211112211211212211121122121221121121222211211221221111111111111111111111111", "positions_angstrom": [[8.918, 8.432, 8.402], [3.74, 0.353, 13.103], [9.775, 1.052, 7.168], [8.0, 10.008, 10.152], [9.712, 7.821, 10.919], [5.795, 0.554, 11.12], [4.837, 8.443, 8.0], [9.806, 2.608, 13.62], [6.283, 1.078, 8.616], [0.777, 1.049, 6.581], [5.84, 7.266, 11.241], [5.702, 6.305, 5.571], [0.981, 8.553, 12.636], [4.878, 6.761, 10.007], [7.134, 6.383, 6.444], [0.298, 7.222, 12.014], [3.78, 4.45, 5.316], [2.109, 9.531, 5.456], [1.842, 8.138, 6.297], [5.511, 2.351, 7.97], [3.345, 5.432, 18.146], [2.535, 3.349, 7.27], [4.111, 5.93, 5.967], [7.923, 3.729, 10.407], [6.579, 3.515, 7.747], [10.286, 6.38, 13.33], [0.528, 1.23, 9.969], [5.077, 0.325, 16.439], [10.48, 6.032, 14.945], [8.513, 8.459, 9.989], [4.159, 5.885, 7.591], [8.142, 3.76, 7.469], [2.794, 3.078, 8.839], [10.198, 3.311, 12.19], [2.124, 4.897, 11.178], [5.815, 2.984, 14.1], [8.94, 2.442, 6.869], [2.239, 0.499, 6.154], [9.228, 8.556, 6.811], [8.087, 7.658, 6.042], [5.133, 6.892, 8.434], [8.111, 5.044, 6.444], [3.501, 2.99, 6.006], [4.367, 2.756, 9.039], [4.866, 2.257, 6.496], [0.805, 10.411, 10.875], [2.849, 6.98, 5.648], [6.412, 4.354, 10.512], [3.508, 9.333, 8.329], [3.264, 0.193, 7.435], [6.653, 6.576, 7.986], [2.259, 8.384, 7.866], [7.246, 7.593, 10.523], [1.439, 6.372, 11.216], [1.161, 4.043, 12.196], [0.411, 10.054, 12.42], [0.204, 7.961, 6.354], [2.157, 4.324, 9.656], [7.756, 2.12, 10.51], [5.859, 6.041, 12.3], [5.16, 8.528, 11.977], [10.372, 2.222, 11.026], [8.663, 4.085, 8.98], [7.001, 0.777, 10.066], [3.556, 9.737, 9.905], [8.924, 4.195, 11.621], [5.303, 4.616, 11.714], [1.916, 1.796, 9.36], [6.667, 1.618, 14.12], [9.102, 10.183, 6.559], [2.8, 1.732, 5.223], [9.939, 0.973, 8.788], [10.389, 8.084, 23.35], [5.217, 0.001, 19.993], [8.697, 2.78, 19.561], [6.888, 2.836, 23.352], [1.648, 5.266, 20.106], [1.642, 4.129, 23.724], [3.389, 1.361, 21.963], [4.987, 8.01, 19.513], [10.387, 9.335, 21.766], [3.389, 2.835, 23.35], [5.085, 1.279, 18.253], [10.3, 9.308, 19.688], [10.292, 7.793, 18.31], [7.582, 4.792, 16.138], [8.639, 1.69, 23.777], [3.389, 6.612, 21.965], [6.89, 6.611, 21.964], [8.637, 9.379, 23.724], [8.639, 5.499, 22.252], [4.853, 7.717, 16.574], [10.39, 6.613, 21.961], [1.638, 1.688, 23.775], [8.265, 0.498, 14.208], [6.804, 4.202, 14.481], [1.015, 7.094, 15.645], [10.445, 3.911, 19.587], [3.389, 8.085, 23.352], [5.138, 1.689, 23.776], [1.591, 7.909, 20.08], [7.37, 9.42, 14.937], [10.388, 1.362, 21.964], [1.715, 2.731, 19.718], [2.551, 7.914, 17.83], [5.139, 6.939, 23.776], [5.391, 6.482, 18.195], [6.888, 9.334, 21.768], [10.388, 4.086, 21.77], [7.097, 10.444, 17.984], [6.928, 9.2, 19.661], [6.199, 9.244, 16.458], [6.89, 8.084, 23.351], [3.554, 2.788, 17.788], [8.574, 10.442, 20.137], [5.135, 4.13, 23.725], [8.635, 4.131, 23.726], [3.27, 5.77, 15.452], [6.889, 1.362, 21.965], [0.117, 2.704, 17.763], [8.641, 6.938, 23.777], [5.139, 0.248, 22.252], [8.569, 7.912, 20.078], [1.573, 10.478, 20.089], [3.388, 4.085, 21.767], [3.433, 3.946, 19.586], [8.654, 1.585, 17.824], [1.638, 0.249, 22.249], [5.282, 5.258, 19.971], [5.138, 5.499, 22.252], [5.138, 9.379, 23.725], [8.637, 0.25, 22.251], [6.888, 4.084, 21.768], [8.676, 3.241, 16.45], [3.27, 9.131, 19.608], [1.637, 9.379, 23.722], [10.335, 0.242, 18.234], [8.746, 5.289, 20.178], [3.389, 9.333, 21.767], [10.389, 2.835, 23.352], [1.608, 1.306, 18.249], [1.638, 5.499, 22.252], [1.638, 6.939, 23.777], [8.979, 6.086, 15.635], [8.79, 6.63, 18.796], [5.505, 4.972, 16.706], [1.731, 1.537, 15.968], [3.877, 4.316, 16.312], [7.101, 7.829, 17.998], [0.032, 2.693, 15.557], [3.275, 0.126, 18.259], [3.693, 4.834, 11.56], [10.382, 5.449, 18.303], [4.373, 10.09, 11.546], [1.174, 0.424, 13.572], [9.339, 10.231, 12.738], [7.323, 5.371, 18.207], [2.654, 0.345, 14.588], [5.359, 3.273, 12.586], [9.295, 0.973, 15.84], [0.634, 4.554, 15.219], [2.823, 9.159, 15.152], [4.485, 3.063, 15.078], [5.08, 2.724, 19.883], [6.867, 3.79, 19.664], [2.789, 7.522, 15.989], [6.734, 2.517, 17.972], [1.398, 6.684, 18.734]]}, "structure_after_r2SCAN": {"cell_angstrom": [10.5, 10.5, 29.0], "elements": "O O Si O O O O O O O Si O O O Si Si O O Si Si O O Si Si O O Si O Si Si O Si Si Si Si Si O Si Si O Si O Si O O O O O Si O O O O O O Si O O O O O O O Si O O Si O O O O O Hf O O Hf O O O O O Hf Hf Hf O Hf O O O O Hf O O O Hf O O Hf Hf O O O O O O O Hf O O O Hf Hf Hf O O O O O O O O Hf O O O Hf Hf Hf O Hf O Hf O O Hf O O O O Hf Hf Hf O O Ti O O Ti O Sn O O O Ti O O O Ti O O O O O O Sn Ti O Ti", "tags": "010111010010110100001001011111000111000000000101000011110111110111111000211212212211112222212211112211211212211121122121221121121222211211221221111111111111111111111111", "positions_angstrom": [[8.918, 8.432, 8.402], [3.77, 0.604, 12.959], [9.775, 1.052, 7.168], [8.049, 10.077, 10.114], [9.741, 7.894, 10.894], [5.832, 0.541, 11.103], [4.837, 8.443, 8.0], [9.85, 2.676, 13.514], [6.283, 1.078, 8.616], [0.777, 1.049, 6.581], [5.836, 7.344, 11.249], [5.702, 6.305, 5.571], [1.12, 8.634, 12.527], [4.891, 6.806, 10.014], [7.134, 6.383, 6.444], [0.387, 7.322, 11.924], [3.78, 4.45, 5.316], [2.109, 9.531, 5.456], [1.842, 8.138, 6.297], [5.511, 2.351, 7.97], [3.542, 5.688, 17.692], [2.535, 3.349, 7.27], [4.111, 5.93, 5.967], [7.91, 3.784, 10.391], [6.579, 3.515, 7.747], [10.43, 6.517, 13.268], [0.546, 1.265, 9.925], [5.243, 0.53, 16.097], [10.668, 6.192, 14.869], [8.526, 8.519, 9.983], [4.159, 5.885, 7.591], [8.142, 3.76, 7.469], [2.794, 3.078, 8.839], [10.225, 3.394, 12.088], [2.147, 4.972, 11.109], [5.979, 3.075, 13.913], [8.94, 2.442, 6.869], [2.239, 0.499, 6.154], [9.228, 8.556, 6.811], [8.087, 7.658, 6.042], [5.133, 6.892, 8.434], [8.111, 5.044, 6.444], [3.501, 2.99, 6.006], [4.367, 2.756, 9.039], [4.866, 2.257, 6.496], [0.903, 10.453, 10.787], [2.849, 6.98, 5.648], [6.432, 4.471, 10.434], [3.508, 9.333, 8.329], [3.264, 0.193, 7.435], [6.653, 6.576, 7.986], [2.259, 8.384, 7.866], [7.242, 7.7, 10.55], [1.478, 6.449, 11.094], [1.175, 4.13, 12.125], [0.512, 10.116, 12.322], [0.204, 7.961, 6.354], [2.168, 4.347, 9.617], [7.725, 2.179, 10.535], [5.868, 6.1, 12.285], [5.116, 8.571, 12.014], [10.392, 2.277, 10.96], [8.663, 4.085, 8.98], [7.024, 0.817, 10.053], [3.564, 9.75, 9.895], [8.936, 4.269, 11.575], [5.313, 4.706, 11.63], [1.934, 1.805, 9.328], [6.802, 1.7, 13.898], [9.102, 10.183, 6.559], [2.8, 1.732, 5.223], [9.939, 0.973, 8.788], [10.583, 8.534, 22.956], [5.41, 0.387, 19.597], [8.843, 3.211, 19.281], [7.083, 3.286, 22.958], [1.834, 5.707, 19.686], [1.836, 4.579, 23.33], [3.583, 1.81, 21.568], [5.209, 8.39, 19.105], [10.581, 9.785, 21.372], [3.583, 3.284, 22.956], [5.202, 1.566, 17.838], [10.499, 9.635, 19.312], [10.462, 8.141, 17.907], [7.73, 4.98, 15.868], [8.833, 2.14, 23.382], [3.583, 7.061, 21.57], [7.084, 7.06, 21.57], [8.832, 9.829, 23.33], [8.833, 5.948, 21.857], [5.033, 7.915, 16.182], [10.584, 7.063, 21.566], [1.832, 2.138, 23.38], [8.48, 0.719, 14.017], [7.018, 4.275, 14.221], [1.242, 7.186, 15.616], [10.614, 4.304, 19.226], [3.583, 8.534, 22.957], [5.333, 2.138, 23.382], [1.726, 8.324, 19.658], [7.593, 9.585, 14.648], [10.582, 1.812, 21.57], [1.886, 3.136, 19.455], [2.85, 8.184, 17.52], [5.334, 7.388, 23.382], [5.569, 6.749, 17.848], [7.082, 9.784, 21.374], [10.582, 4.535, 21.376], [7.304, 10.65, 17.59], [7.084, 9.521, 19.28], [6.386, 9.456, 16.106], [7.084, 8.533, 22.957], [3.663, 3.042, 17.498], [8.747, 10.932, 19.676], [5.329, 4.579, 23.331], [8.83, 4.58, 23.332], [3.506, 5.97, 14.998], [7.083, 1.811, 21.57], [0.283, 2.983, 17.552], [8.835, 7.388, 23.382], [5.333, 0.698, 21.857], [8.761, 8.351, 19.64], [1.792, 10.884, 19.746], [3.583, 4.534, 21.372], [3.576, 4.305, 19.235], [8.815, 1.746, 17.702], [1.832, 0.699, 21.855], [5.397, 5.637, 19.63], [5.333, 5.949, 21.858], [5.332, 9.828, 23.33], [8.832, 0.7, 21.857], [7.083, 4.533, 21.374], [8.824, 3.477, 16.273], [3.445, 9.454, 19.243], [1.831, 9.829, 23.328], [10.597, 0.514, 17.892], [9.042, 5.785, 19.799], [3.583, 9.783, 21.373], [10.583, 3.284, 22.958], [1.827, 1.661, 18.002], [1.832, 5.949, 21.858], [1.832, 7.388, 23.382], [9.157, 6.312, 15.525], [8.968, 6.97, 18.37], [5.685, 5.227, 16.384], [1.857, 1.78, 15.74], [4.037, 4.579, 15.982], [7.271, 8.046, 17.618], [0.129, 2.88, 15.412], [3.424, 0.39, 17.874], [3.703, 4.919, 11.516], [10.561, 5.774, 17.867], [4.377, 10.143, 11.504], [1.216, 0.535, 13.468], [9.44, 10.293, 12.571], [7.469, 5.595, 17.945], [2.731, 0.54, 14.435], [5.393, 3.331, 12.442], [9.402, 1.172, 15.718], [0.794, 4.697, 15.05], [2.958, 9.313, 14.88], [4.704, 3.192, 14.943], [5.21, 3.089, 19.552], [6.975, 4.061, 19.319], [3.075, 7.692, 15.682], [6.894, 2.717, 17.705], [1.524, 7.057, 18.271]]}, "run_times": ["melt and quench of 2 cells with the learned potential PET-MAD, 64 runs (168 atoms): 2,200 to 5,316 s each on 4 vCPUs (AMD EPYC, Intel Xeon).", "r²SCAN relaxation, 128 runs (168 atoms): 105 to 1,274 s each on 16 vCPUs (AMD EPYC, Intel Xeon).", "HSE06 single point, 4 runs (168 atoms): 670 to 1,073 s each on 16 vCPUs (AMD EPYC, Intel Xeon)."]}